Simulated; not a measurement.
{"formula": "Tl6Ge2O7", "space_group": "P-3", "property": "orbital make-up of the electronic states", "method": {"name": "r²SCAN, with Löwdin's projections of the states", "program": "our DFT code", "known_error": "In our tests on 61 crystals, our DFT code and VASP agreed within 0.05 eV on a centre and 1 point on a share nine times in ten, but another choice of orbitals often changes a share by 10 to 60% of itself, and typically moves a centre by 0.1 eV, or by 0.3 for an early metal's d and 0.7 for a metal's p."}, "notes": ["Our DFT code projects the states on free atoms' orbitals, made orthogonal by Löwdin's method, and our own script averages over energy, so counts and shares are approximate.", "A shell's centre is the mean energy of the middle 80% of its filled states, over all its element's atoms, and its marks are the means around their 10% and 90% points. Its count includes its share of the bonds, so a formally empty shell has one too.", "What a shell has below the lowest energy that is counted, as in the 2s bands of N, O and F, is left out, so its count can be short.", "Energies are from the valence-band top, and states are counted down to −12 eV, or −17 for Tl 6s and Ge 4s. A shell may have gaps between its marks, so its centre is a mean and needn't be a level. Weight in a distant band can pull a mark far out, and the centre too.", "The shares of the highest filled and the lowest empty state are means over any states that are degenerate with them. Those within 0.3 eV can differ, since a flatter band nearby can outweigh that state.", "The rest of the states lies in shells that aren't named, such as most elements' outer s, or in no orbital, as between the atoms.", "These states are calculated without spin–orbit coupling, which would split Tl 6p.", "The remaining notes are on the crystal's structure and ground state.", "The gap in r²SCAN is typically 20 to 30% too narrow, by our tests.", "With spin–orbit coupling a gap in r²SCAN is usually too narrow, so it needn't be nearer the real one than the gap without."], "caution": "The crystal's structure or ground state is in some doubt; see the notes after the results.", "values": {"filled_shells": {"Tl 6s": {"electrons_per_atom": 1.7, "centre_eV": -3.79, "lower_mark_eV": -5.8, "upper_mark_eV": -0.9}, "Tl 6p": {"electrons_per_atom": 0.7, "centre_eV": -2.71, "lower_mark_eV": -5.6, "upper_mark_eV": -0.9}, "Ge 4s": {"electrons_per_atom": 0.5, "centre_eV": -7.57, "lower_mark_eV": -9.3, "upper_mark_eV": -5.0}, "Ge 4p": {"electrons_per_atom": 1.0, "centre_eV": -4.71, "lower_mark_eV": -6.9, "upper_mark_eV": -2.7}, "O 2p": {"electrons_per_atom": 5.0, "centre_eV": -3.08, "lower_mark_eV": -6.4, "upper_mark_eV": -1.2}}, "shares_within_0.3_eV_of_the_valence_band_top_percent": {"O 2p": 51, "Tl 6s": 38, "Tl 6p": 10, "the rest": 1}, "shares_within_0.3_eV_of_the_conduction_band_bottom_percent": {"Tl 6p": 82, "O 2p": 5, "Tl 6s": 3, "the rest": 9}, "shares_of_the_highest_filled_state_percent": {"O 2p": 50, "Tl 6s": 41, "Tl 6p": 8, "the rest": 1}, "shares_of_the_lowest_empty_state_percent": {"Tl 6p": 83, "O 2p": 5, "Tl 6s": 3, "Ge 4s": 1, "the rest": 9}}, "structure": {"cell": {"a": 9.958, "c": 8.15}, "sites": [["Tl", "6g", 0.0426, 0.3542, 0.1204], ["Tl", "6g", 0.0397, 0.3602, 0.6323], ["Ge", "2d", "1/3", "2/3", 0.4043], ["Ge", "2d", "1/3", "2/3", 0.8424], ["O", "2d", "1/3", "2/3", 0.6232], ["O", "6g", 0.1393, 0.5438, 0.8943], ["O", "6g", 0.1396, 0.5424, 0.3513]], "relaxed_in": "r²SCAN", "starting_structure": "a calculated one from the Materials Cloud three-dimensional crystals database, as copied in the data set Massive Atomic Diversity"}, "ground_state": {"method": "r²SCAN", "program": "our DFT code", "energy_above_hull_meV_per_atom": 0, "magnetic_order": "none"}, "notes_on_the_results": {"notes": ["The remaining notes are on the crystal's structure and ground state.", "The ground state's band edges weren't searched for again with spin–orbit coupling, so its gap with that may be too wide."]}, "run_times": {"this_property": ["Our DFT code, r²SCAN single point with density of states (30 atoms, 3×3×3 k-mesh, 7×7×7 k-mesh for the density of states): 61 s on 16 vCPUs (AMD EPYC)."]}}